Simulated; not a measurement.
{"formula": "MnWO3Cl2", "space_group": "Cmcm", "property": "refractive index and optical absorption", "method": {"name": "r²SCAN+U by independent particles, moved to HSE06's gap, without excitons, local fields, phonons or spin–orbit coupling", "program": "dft", "known_error": "We have no test on magnets, and in our tests on 54 other crystals with direct gaps over 1.2 eV, it missed the refractive index measured below the gap by 3% on average."}, "notes": ["In a magnet one shift for all transitions is crude, and those within an ion's own shell, which colour many such crystals, are missing. If p, d or f levels of W form a band edge, spin–orbit coupling mixes them, which can brighten a weak or forbidden transition, though not one that parity forbids, and can shrink the spread between polarisations.", "The onsets share the error of HSE06's gap. In our tests on 44 magnetic insulators of 3d metals, HSE06 missed the measured gap, mostly an edge of absorption, by 0.7 eV on average, and was usually too wide.", "Coordinates of k are in the reciprocal axes of the conventional cell.", "The remaining notes are on the crystal's structure and ground state.", "In our tests on oxides of divalent Mn or Ni, the gap in r²SCAN with a U was mostly too narrow, by up to 1.8 eV.", "r²SCAN+U can choose the wrong magnetic order, or give one to a crystal that really has none."], "structure": {"cell": {"a": 3.686, "b": 11.728, "c": 11.709}, "sites": [["Mn", "4a", 0, 0, 0], ["W", "4c", 0, 0.2111, 0.25], ["O", "4c", 0, 0.7507, 0.25], ["O", "8f", 0, 0.1185, 0.1345], ["Cl", "8f", 0, 0.388, 0.0988]], "relaxed_in": "r²SCAN+U (U = 1.7 eV on Mn and 3 eV on W)", "starting_structure": "a calculated one from the Open Quantum Materials Database"}, "values": {"refractive_index_at_long_wavelengths": 2.0, "electronic_permittivity": 3.99, "refractive_index_at_589_nm": 2.06, "refractive_index_at_589_nm_by_polarisation": {"along a": 2.05, "along b": 2.0, "along c": 2.13}, "birefringence_at_long_wavelengths": 0.111, "birefringence_at_589_nm": 0.129, "abbe_number": 21, "onset_of_direct_absorption_at_1_per_μm_eV": 3.41, "onset_above_band_gap_eV": 0.06, "onset_of_direct_absorption_at_10_per_μm_eV": 4.09, "direct_absorption_at_589_nm_per_μm": 0, "efficiency_of_an_ideal_solar_cell_0.5_μm_thick_by_direct_absorption_percent": 1.5}, "ground_state": {"method": "r²SCAN+U", "program": "dft", "energy_above_hull_meV_per_atom": 69, "magnetic_order": "antiferromagnetic"}, "notes_on_the_results": {"notes": ["Every transition is moved up by 0.68 eV, which makes the least direct gap 3.35 eV, as in HSE06. That is also its band gap.", "The transition across r²SCAN+U's least direct gap, at the zone-boundary point k = (0, 1, 0.5), is weak: its Kane energy 2|p|²/m is 0.18 eV, as a mean over polarisations (0.00 along a, 0.39 along b and 0.16 along c). The first transition at that point whose mean Kane energy is 1 eV or more lies 1.96 eV higher.", "Some polarisation reaches 1 per μm at 3.37 eV, and at 3.54 eV all of them do, a spread of 0.18 eV. By axis, it is first reached at 3.54 eV along a, 3.37 eV along b and 3.46 eV along c.", "Up to 10 eV, the mean ε₂, smoothed by 0.1 eV, has peaks of 0.94 at 4.1 eV, 5.4 at 5.6 eV and 3.8 at 7.9 eV."]}, "run_times": {"this_property": ["HSE06 single point with band energies (14 atoms, 48 k-points, bands at 2 k-points, spin-polarised): 57 s on 16 vCPUs (Intel Xeon).", "r²SCAN+U single point with independent-particle optics (14 atoms, 180 k-points, 90-point k-mesh for the optics, 132 bands, k·p interpolation between the k-points, spin-polarised): 77 s on 16 vCPUs (Intel Xeon).", "r²SCAN+U single point with independent-particle optics (14 atoms, 180 k-points, 1 k-point for the optics, 45 empty bands, spin-polarised): 24 s on 16 vCPUs (AMD EPYC).", "Together these used 42 vCPU-minutes."]}}